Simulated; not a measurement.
{"formula": "Ca2Zn3Si", "space_group": "Fmmm", "property": "surface energy and work function", "of": {"face": "(1 1 1)", "termination": "ZnSi, with 2 Ca at 0.48 Å beneath it as cut"}, "method": {"name": "r²SCAN on a slab", "program": "dft", "known_error": "In our r²SCAN tests, work functions were 0.2 eV too low on average and up to 0.7 (37 faces of 16 crystals), and five elements' mean surface energies within 21% of measurement; compounds' are untested."}, "notes": ["The surface stress is rough: in our test on one face of a metal, it went from 0.8 to 1.9 N/m with the mesh and the thickness.", "The cut breaks 17.1 Ca–Zn (3.13 to 3.15 Å), 8.6 Ca–Si (3.15 to 3.16 Å) and 4.3 Zn–Si (2.48 Å) bonds per nm², for the two new faces together.", "The slab is bare and stoichiometric. A learned potential (PET-OMat) chose its cut and starting positions, from which r²SCAN relaxed it, with its middle held. A reconstruction may have been missed, and no other thickness was tried."], "structure": {"cell": {"a": 7.467, "b": 8.794, "c": 15.146}, "sites": [["Ca", "8f", 0.25, 0.25, 0.25], ["Ca", "8g", 0.2429, 0, 0], ["Zn", "8i", 0, 0, 0.1691], ["Zn", "16m", 0, 0.2451, 0.4163], ["Si", "8i", 0, 0, 0.3354]], "relaxed_in": "r²SCAN", "starting_structure": "a calculated one from the Alexandria database", "slab": {"atoms": 24, "thickness_A": 10.7, "surface_cell": {"a": 5.77, "b": 8.44, "gamma": 106.6}}}, "values": {"surface_energy_J_per_m2": 0.89, "work_function_eV": 3.57, "tensile_surface_stress_averaged_over_directions_N_per_m": 0.2, "outer_atoms_move_out_from_slab_middle_A": {"Si": -0.14, "Zn": -0.29}}, "ground_state": {"method": "r²SCAN", "program": "dft", "energy_above_hull_meV_per_atom": 40, "magnetic_order": "none"}, "notes_on_the_results": {"notes": ["Another cut of this face gives 0.9 J/m²."]}, "run_times": {"this_property": ["The learned potential PET-OMat, first guess at the structure, which DFT may not use (12 atoms): 9 s on 4 vCPUs (Intel Xeon).", "The learned potential PET-OMat, screening and relaxations of candidate slabs, 4 runs (at most 112 atoms): from 80 s (1 face) to 8.4 min (13 faces) on 16 vCPUs, summing to 15 min.", "r²SCAN relaxation in a fixed cell, 6 runs (cell with vacuum): from 21 s (48 atoms, 25 k-points, 5 steps) to 87 s (48 atoms, 25 k-points, 4 steps) on 16 vCPUs, summing to 5.6 min.", "r²SCAN single point, 9 runs: from 26 s (12 atoms, 840 k-points) to 2.6 min (24 atoms, 504 k-points) on 16 vCPUs, summing to 9.7 min.", "r²SCAN single point (12 atoms, 910 k-points): 2.8 min on 4 vCPUs (Intel Xeon 6975P-C).", "Together these used 8.2 vCPU-hours.", "These runs were for 6 cuts of its faces together."]}}